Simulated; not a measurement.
{"formula": "LiRhTiO4", "space_group": "Imma", "property": "band gap", "method": {"name": "HSE06, without phonons or spin–orbit coupling, but for the values that name the coupling", "program": "dft", "known_error": "In our tests on 13 compounds of Ru, Rh or Os without moments, to which it gave under 2.3 eV, HSE06's gap was always wider than the measured one, by 0.35 eV on average."}, "notes": ["If this gap lies between the filled and the empty d levels of Rh, excitations within that shell can absorb light far below it.", "Coordinates of k are in the reciprocal axes of the conventional cell."], "values": {"band_gap_eV": 2.76, "gap_type": "direct", "valence_top_at": "zone-boundary point k = (0, 0, 1)", "conduction_bottom_at": "zone-boundary point k = (0, 0, 1)", "least_direct_gap_eV": 2.76, "band_gap_with_spin_orbit_eV": 2.76}, "structure": {"cell": {"a": 5.918, "b": 6.11, "c": 8.186}, "sites": [["Li", "4e", 0, 0.25, 0.6296], ["Rh", "4a", 0, 0, 0], ["Ti", "4c", 0.25, 0.25, 0.25], ["O", "8h", 0, 0.0346, 0.2504], ["O", "8i", 0.2295, 0.25, 0.0106]], "relaxed_in": "r²SCAN", "starting_structure": "a calculated one from the Materials Project"}, "ground_state": {"method": "r²SCAN", "program": "dft", "energy_above_hull_meV_per_atom": 0, "band_gap_eV": 1.38, "magnetic_order": "none"}, "notes_on_the_results": {"notes": ["Spin–orbit coupling doesn't change the gap in r²SCAN on this structure, and so is taken not to change HSE06's."]}, "run_times": {"this_property": ["HSE06 single point with band energies (14 atoms, 5×5×5 k-mesh, bands at 6 k-points): 40 s on 16 vCPUs (Intel Xeon).", "r²SCAN+SOC single point with band energies (14 atoms, 4×4×4 k-mesh, with a search for the band edges over many further k-points): 5 s on 16 vCPUs (AMD EPYC).", "Together these used 12 vCPU-minutes.", "Of these, the runs added for a study of the band edges with spin–orbit coupling (methods run: r²SCAN+SOC) used 80 vCPU-seconds.", "A calculation may also rest on runs that weren't added for it."]}}